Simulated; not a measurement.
{"formula": "PbTiO3", "space_group": "Pm-3m", "property": "surface energy and band edges", "of": {"face": "(3 1 0)", "termination": "half a plane of O, with PbTiO at 0.62 Å beneath it as cut"}, "method": {"name": "r²SCAN on a slab, with HSE06 for the band edges that are marked so", "program": "dft", "known_error": "In our tests on ten faces, ionisation energies were on average 0.4 eV off in HSE06 and 0.8 in r²SCAN, and up to 1.1 and 1.7 too low (MgO), and seven faces' affinities 0.3 and 0.4 eV off on average, and up to 0.9 and 1.2; the surface energy is untested."}, "notes": ["The cut leaves half of one plane on each side, and a face that ends in a whole plane can have very different values.", "The cut breaks 28.6 Pb–O (2.78 Å) and 8.2 Ti–O (1.97 Å) bonds per nm², for the two new faces together.", "The slab is bare and stoichiometric. A learned potential (PET-OMat) chose its cut and starting positions, from which r²SCAN relaxed it, with its middle held. A reconstruction may have been missed.", "The remaining notes are on the crystal's structure and ground state.", "A real form can lie above another if it is made at high pressure or temperature. DFT can also misrank two forms, as r²SCAN puts rutile above anatase, and hcp Co above bcc.", "The gap in r²SCAN is typically 20 to 30% too narrow, by our tests."], "caution": "Some of these results are doubtful; see the notes after them.", "values": {"surface_energy_J_per_m2": null, "ionisation_energy_eV": 5.71, "electron_affinity_eV": 3.79, "ionisation_energy_hse06_eV": 6.09, "electron_affinity_hse06_eV": 3.36, "gap_at_face_eV": 1.92, "tensile_surface_stress_averaged_over_directions_N_per_m": 0.9, "outer_atoms_move_out_from_slab_middle_A": {"O": -0.08}}, "measured": ["Measured on PbTiO3 (P4mm): ionisation energy 6.9 eV (valence band maximum relative to vacuum)."], "structure": {"cell": {"a": 3.935}, "sites": [["Pb", "1a", 0, 0, 0], ["Ti", "1b", 0.5, 0.5, 0.5], ["O", "3c", 0, 0.5, 0.5]], "relaxed_in": "r²SCAN", "starting_structure": "a measured one from the Crystallography Open Database", "slab": {"atoms": 140, "thickness_A": 17.4, "surface_cell": {"a": 7.87, "b": 12.44, "gamma": 90.0}}}, "ground_state": {"method": "r²SCAN", "program": "dft", "energy_above_hull_meV_per_atom": 30, "magnetic_order": "none"}, "notes_on_the_results": {"notes": ["Relaxed in a learned potential, the crystal would itself distort in this face's cell. That may have lowered the surface energy by up to 0.11 J/m², so it isn't given as a value. The slab's free planes may have distorted too, so its other values are less sure.", "The surface stress isn't converged with thickness: a thinner slab gives 1.5 N/m.", "The values leave out spin–orbit coupling, which takes the crystal's gap from 1.92 to 1.88 eV, and can move both band edges.", "Another cut of this face, which the learned potential puts about as low or lower, wasn't calculated to the end or failed a check.", "The remaining notes are on the crystal's structure and ground state.", "The crystal lies 30 meV per atom above another structure of this formula, a measured one (COD 2107521) in space group P4mm."]}, "run_times": {"this_property": ["The learned potential PET-OMat, first guess at the structure, which DFT may not use (5 atoms): 9 s on 4 vCPUs (AMD EPYC).", "The learned potential PET-OMat, screening and relaxations of candidate slabs, 3 runs (at most 128 atoms): from 62 s (1 face) to 4.7 min (7 faces) on 16 vCPUs, summing to 7.5 min.", "r²SCAN relaxation in a fixed cell, 6 runs (cell with vacuum): from 3.6 min (60 atoms, 6 k-points, 6 steps) to 78 min (140 atoms, 6 k-points, 32 steps) on 16 vCPUs (AMD EPYC), summing to 3.2 h.", "r²SCAN relaxation in a fixed cell (35 atoms, 9 k-points, cell with vacuum, 7 steps): 5.4 min on 4 vCPUs (Intel Xeon 6975P-C).", "r²SCAN relaxation in a fixed cell (90 atoms, 6 k-points, cell with vacuum, 11 steps): 42 s on one H100 GPU.", "r²SCAN single point, 13 runs: from 26 s (90 atoms, 2 k-points, cell with vacuum) to 24 min (140 atoms, 35 k-points, cell with vacuum) on 16 vCPUs (AMD EPYC), summing to 46 min.", "r²SCAN single point, 5 runs: from 3 s (10 atoms, 120 k-points) to 2.6 min (35 atoms, 12 k-points, cell with vacuum) on 4 vCPUs, summing to 3.5 min.", "r²SCAN single point with band energies, 4 runs (cell with vacuum): from 2.0 min (55 atoms, 12 k-points, bands at 22 k-points) to 23 min (140 atoms, 6 k-points, bands at 14 k-points) on 16 vCPUs (AMD EPYC), summing to 54 min.", "r²SCAN single point with band energies, 2 runs (5 atoms, bands at 1 k-point): 2 s (108 k-points) and 3 s (128 k-points) on 4 vCPUs (Intel Xeon).", "HSE06 single point, 4 runs: from 4 s (5 atoms, 128 k-points) to 75 min (60 atoms, 4 k-points, cell with vacuum) on 16 vCPUs, summing to 1.8 h.", "HSE06 single point (90 atoms, 2 k-points, cell with vacuum): 13 min on 32 vCPUs (AMD EPYC).", "Together these used 116 vCPU-hours and 42 s of an H100.", "These runs were for 4 cuts of its faces together."]}}